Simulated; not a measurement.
{"formula": "CaIr2Al2", "space_group": "P4/nmm", "property": "relaxed structure and formation energy", "method": {"name": "r²SCAN", "program": "our DFT code", "known_error": "On alloys and other crystals with few anions or none in our tests, it missed measured formation enthalpies by 0.05 eV per atom and volumes by 1.5% on average. Its competing phases and elements may have used any of our builds. Put on one zero, their energies agreed within 0.13 meV per atom in nine of ten, but about one magnetic run in fifty ended in another state."}, "notes": ["A learned potential took the relaxation's first steps, and DFT finished it. No distortion of lower symmetry was looked for, except any that an order of spins or orbitals brings, so the crystal may be unstable against one.", "The values with spin–orbit coupling rest on a further run, with no atom moved. All the others leave it out. In our tests on six compounds, our DFT code and VASP differed by 0.01 eV per atom on average in the coupling's effect on the formation energy.", "The hull is built from a list of measured and predicted phases of these elements, in the same method. Most of those were relaxed by a learned potential and then loosely by DFT, which in a few left the potential's cell as it was.", "In our tests the cohesive energies of 22 transition metals missed by 0.4 eV per atom on average, and a compound carries its elements' errors in proportion.", "The states at the Fermi level are averaged over about 0.1 eV.", "A label such as Ir1 counts that element's sites, in the structure's order.", "The formation energy is relative to fcc Ca, fcc Ir and fcc Al.", "Our list of phases has no other structure of this formula, so none was compared."], "values": {"formation_energy_eV_per_atom": -0.834, "energy_above_hull_meV_per_atom": 31, "cohesive_energy_eV_per_atom": 5.54, "band_gap_eV": 0.0, "states_at_fermi_level_per_eV_per_atom": 0.32, "unenhanced_sommerfeld_coefficient_mJ_per_K2_per_mol_of_atoms": 0.75, "density_g_per_cm3": 8.81, "volume_Å3_per_atom": 18.04, "magnetic_order": "none", "formation_energy_with_spin_orbit_eV_per_atom": -0.811, "band_gap_with_spin_orbit_eV": 0.0, "states_at_fermi_level_with_spin_orbit_per_eV_per_atom": 0.32, "dimensions_of_bonding": 3, "is_polar": false, "nearest_neighbours_Å": {"Ir–Al": 2.45, "Ca–Ir": 3.2}, "neighbours": {"Ca": "8 Ir (4 at 3.20 and 4 at 3.27 Å) and 8 Al (4 at 3.21 and 4 at 3.38 Å)", "Ir1": "4 Al at 2.45 Å, 4 Ir at 2.99 Å and 4 Ca at 3.20 Å [distorted cuboctahedron]", "Ir2": "5 Al at 2.49 Å and 4 Ca at 3.27 Å", "Al1": "4 Ir at 2.49 Å, 4 Al at 2.99 Å and 4 Ca at 3.38 Å", "Al2": "5 Ir (4 at 2.45 and 1 at 2.49 Å) and 4 Ca at 3.21 Å"}, "lowest_mixture_of_other_formulas": [{"formula": "CaIrAl", "space_group": "P4/nmm", "share_of_atoms": 0.6, "formation_energy_eV_per_atom": -0.751, "structure_is_from": "our own calculations"}, {"formula": "IrAl", "space_group": "Pm-3m", "share_of_atoms": 0.4, "formation_energy_eV_per_atom": -1.037, "structure_is_from": "the Materials Project"}], "energy_above_that_mixture_meV_per_atom": 31}, "structure": {"origin_choice": 2, "cell": {"a": 4.23, "c": 10.083}, "sites": [["Ca", "2c", 0.25, 0.25, 0.2386], ["Ir", "2a", 0.75, 0.25, 0], ["Ir", "2c", 0.25, 0.25, 0.6303], ["Al", "2b", 0.75, 0.25, 0.5], ["Al", "2c", 0.25, 0.25, 0.8772]], "relaxed_in": "r²SCAN", "before_relaxation": {"source": "a calculated one from the Open Quantum Materials Database", "space_group": "P4/nmm", "origin_choice": 2, "cell": {"a": 4.266, "c": 10.135}, "sites": [["Ca", "2c", 0.25, 0.25, 0.2379], ["Ir", "2a", 0.75, 0.25, 0], ["Ir", "2c", 0.25, 0.25, 0.6305], ["Al", "2b", 0.75, 0.25, 0.5], ["Al", "2c", 0.25, 0.25, 0.8769]]}}, "repeats": [{"of": "relaxation and ground state", "report": ["VASP relaxed CaIr₂Al₂ again in r²SCAN, from our DFT code's structure but with its own starting spins, with VASP's own PAW files and energies of the elements. Our DFT code's values are in brackets.", "It has space group P4/nmm, with a = 4.229 Å (4.230 Å), c = 10.066 Å (10.083 Å), and no atom shifted by more than 0.005 Å within the cell.", "Formation energy: −0.841 eV per atom (−0.834).", "Volume: 18.01 Å³ per atom (18.04).", "Gap: 0.00 eV (0.00)."], "run_times": {"this_calculation": ["The learned potential PET-OMat, finite-difference Hessian to precondition DFT's relaxation, 2 runs (10 atoms): 9 to 10 s each on 4 vCPUs (AMD EPYC)."]}}], "notes_on_the_results": {"notes": ["The relaxed crystal is itself among the listed phases, one from OQMD.", "No lower state came from starting with parallel spins."]}, "run_times": {"relaxation_and_ground_state": ["The learned potential PET-MAD, first guess at the structure, which DFT may not use (10 atoms): 10 s on 4 vCPUs (AMD EPYC).", "Our DFT code, r²SCAN single point, 5 runs (10 atoms): from 8 s (196 k-points, light settings) to 14 s (486 k-points) on 4 vCPUs (AMD EPYC), summing to 57 s.", "Our DFT code, r²SCAN relaxation (10 atoms, 200 k-points, 6 steps): 23 s on 4 vCPUs (AMD EPYC).", "Our DFT code, r²SCAN single point with band energies (10 atoms, 256 k-points, bands at 126 k-points): 13 s on 16 vCPUs (AMD EPYC).", "Our DFT code, r²SCAN single point with density of states (10 atoms, 147 k-points, 1,176-point k-mesh for the density of states): 14 s on 4 vCPUs (AMD EPYC).", "Our DFT code, r²SCAN+SOC single point with density of states (10 atoms, 147 k-points, 1,176-point k-mesh for the density of states): 20 s on 16 vCPUs (AMD EPYC).", "Together these used 16 vCPU-minutes."]}}